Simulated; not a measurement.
{"formula": "IrSI", "space_group": "Pmmn", "property": "relaxed structure and formation energy", "method": {"name": "r²SCAN+rVV10", "program": "our DFT code", "known_error": "On layered crystals in our tests, it missed measured formation enthalpies by 0.08 eV per atom and volumes by 1.9% on average. Its competing phases and elements may have used any of our builds. Put on one zero, their energies agreed within 0.13 meV per atom in nine of ten, but about one magnetic run in fifty ended in another state."}, "notes": ["A learned potential took the relaxation's first steps, and DFT finished it. No distortion of lower symmetry was looked for, except any that an order of spins or orbitals brings, so the crystal may be unstable against one.", "The values with spin–orbit coupling rest on a further run, with no atom moved. All the others leave it out. In our tests on six compounds, our DFT code and VASP differed by 0.01 eV per atom on average in the coupling's effect on the formation energy.", "The hull is built from a list of measured and predicted phases of these elements, in the same method. Most of those were relaxed by a learned potential and then loosely by DFT, which in a few left the potential's cell as it was.", "In our tests the cohesive energies of 22 transition metals missed by 0.4 eV per atom on average, and a compound carries its elements' errors in proportion.", "The formation energy is relative to fcc Ir, orthorhombic S₈ and solid I₂.", "Our list of phases has no other structure of this formula, so none was compared.", "Its two gaps alone don't show whether spin–orbit coupling has inverted the bands."], "caution": "Some of these results are doubtful; see the notes after them.", "structure": {"origin_choice": 2, "cell": {"a": 3.711, "b": 4.594, "c": 8.751}, "sites": [["Ir", "2a", 0.25, 0.25, 0.1161], ["S", "2b", 0.25, 0.75, 0.0535], ["I", "2b", 0.25, 0.75, 0.662]], "relaxed_in": "r²SCAN+rVV10", "before_relaxation": {"source": "a calculated one from the Alexandria database", "space_group": "Pmmn", "origin_choice": 2, "cell": {"a": 3.741, "b": 4.639, "c": 9.379}, "sites": [["Ir", "2a", 0.25, 0.25, 0.1098], ["S", "2b", 0.25, 0.75, 0.0485], ["I", "2b", 0.25, 0.75, 0.6815]]}}, "values": {"formation_energy_eV_per_atom": -0.302, "energy_above_hull_meV_per_atom": 73, "cohesive_energy_eV_per_atom": 4.34, "band_gap_eV": 0.2, "gap_is_direct": false, "least_direct_gap_eV": 0.28, "density_g_per_cm3": 7.82, "volume_Å3_per_atom": 24.87, "magnetic_order": "none", "formation_energy_with_spin_orbit_eV_per_atom": -0.291, "band_gap_with_spin_orbit_eV": 0.24, "least_direct_gap_with_spin_orbit_eV": 0.35, "dimensions_of_bonding": 2, "is_polar": false, "nearest_neighbours_Å": {"Ir–S": 2.36, "Ir–I": 2.69}, "neighbours": {"Ir": "4 S (2 at 2.36 and 2 at 2.38 Å) and 2 I at 2.69 Å [IrS₄I₂ octahedron, angles 82 to 103°]", "S": "4 Ir (2 at 2.36 and 2 at 2.38 Å)", "I": "2 Ir at 2.69 Å (87° apart)"}, "shortest_distances_of_other_pairs_Å": {"Ir–Ir": 3.58}, "lowest_mixture_of_other_formulas": [{"formula": "Ir2S3", "space_group": "Pbcn", "share_of_atoms": 0.556, "formation_energy_eV_per_atom": -0.517, "structure_is_from": "the Materials Project"}, {"formula": "IrI3", "space_group": "C2/m", "share_of_atoms": 0.444, "formation_energy_eV_per_atom": -0.197, "structure_is_from": "the Materials Project"}], "energy_above_that_mixture_meV_per_atom": 73}, "notes_on_the_results": {"notes": ["With a gap as narrow as this crystal's, r²SCAN+rVV10 can put the wrong valley lowest, as it does in Ge.", "Through its 4 S and 2 I, Ir shares edges with 6 Ir, and corners with 2 Ir (Ir–S–Ir 153°).", "The strongest bonds, judged by their lengths, form layers, and the shortest contact between those is I–I at 4.09 Å.", "No moments survive from a start with parallel spins.", "The band gap is indirect, from the zone-boundary point k = (0, 0, 0.5) to a point near k = (0.36, 0, 0.5). The least direct gap lies at the zone-boundary point k = (0, 0, 0.5). Here k is in the reciprocal axes of the conventional cell.", "In r²SCAN+rVV10, a gap as narrow as this crystal's is often half the real one, or less."]}, "run_times": {"relaxation_and_ground_state": ["The learned potential PET-MAD, first guess at the structure, which DFT may not use (6 atoms): 10 s on 4 vCPUs (AMD EPYC).", "Our DFT code, r²SCAN+rVV10 single point, 5 runs (6 atoms): from 7 s (80 k-points, light settings) to 17 s (320 k-points) on 4 vCPUs (Intel Xeon), summing to 55 s.", "Our DFT code, r²SCAN+rVV10 relaxation (6 atoms, 120 k-points, 7 steps): 20 s on 4 vCPUs (Intel Xeon).", "Our DFT code, r²SCAN+rVV10 relaxation (6 atoms, 252 k-points, 4 steps): 9 s on 16 vCPUs (Intel Xeon).", "Our DFT code, r²SCAN+rVV10 single point with band energies (6 atoms, 168 k-points, bands at 179 k-points): 8 s on 16 vCPUs (Intel Xeon).", "Our DFT code, r²SCAN+rVV10 single point with band energies (6 atoms, 168 k-points, bands at 18 k-points): 14 s on 4 vCPUs (Intel Xeon).", "Our DFT code, r²SCAN+rVV10+SOC single point with band energies, 2 runs (6 atoms, 80 k-points): 7 s (with a search for the band edges over many further k-points) and 8 s (bands at 13 k-points) on 16 vCPUs (Intel Xeon).", "Together these used 15 vCPU-minutes."]}}